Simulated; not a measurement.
{"formula": "W2SeS3", "space_group": "Pm", "property": "point defect", "of": {"defect": "F on Se's site"}, "method": {"name": "r²SCAN+rVV10 supercell at one k-point, searched from several starting structures in PBEsol, corrected for its size, and set against HSE06's band edges", "program": "VASP 6.6.1, with our DFT code for the band edges and the permittivity, and pydefect 0.10.1 for the correction", "known_error": "Twenty donors' levels were 0.15 eV from measured ones on average, but the seven deeper than 0.1 eV were 0.4 off and the worst 1.4; formation energies were 0.5 eV off for Schottky and Frenkel pairs, nearly all in halides, and a like calculation of neutral oxygen vacancies was 0.8 eV off."}, "notes": ["Charges from +1 to −1 were calculated, in a supercell of 48 atoms whose images lie 9.7 Å apart. There, at one mean-value k-point, away from Γ, VASP relaxed nine defect structures with PBEsol, and then, with r²SCAN+rVV10, the best at each charge that the defect held. A relaxation stops, often at its first step in the second functional, once it is predicted to gain under 4 meV more in the first or 8 meV in the second, and that gain is counted. One that runs out of steps may have up to 50 meV left. The size correction (after Kumagai and Oba) uses a static permittivity of 5.7 to 13.7 by axis.", "F₂ is taken as no richer than at 1000 K and 1 bar, and all else is at 0 K.", "Only the nearest neighbours are listed, so longer bonds may be left out.", "The remaining notes are on the crystal's structure and ground state.", "The gap in r²SCAN+rVV10 is typically 20 to 30% too narrow, by our tests.", "With spin–orbit coupling a gap in r²SCAN+rVV10 is usually too narrow, so it needn't be nearer the real one than the gap without."], "caution": "Some of these results are doubtful; see the notes after them.", "structure": {"cell": {"a": 5.544, "b": 3.204, "c": 7.343, "beta": 120.31}, "sites": [["W", "1a", 0, 0, 0], ["W", "1b", 0.4943, 0.5, 0.9994], ["Se", "1a", 0.8442, 0, 0.2696], ["S", "1a", 0.5032, 0, 0.758], ["S", "1b", -0.0016, 0.5, 0.7539], ["S", "1b", 0.3274, 0.5, 0.2443]], "relaxed_in": "r²SCAN+rVV10", "starting_structure": "a calculated one from the Open Quantum Materials Database"}, "values": {"host_band_gap_eV": 1.54, "stable_charges": [1, 0, -1], "transition_levels": [{"charges": "+1/0", "above_valence_band_eV": 0.78, "below_conduction_band_eV": 0.76}, {"charges": "0/-1", "above_valence_band_eV": 1.24, "below_conduction_band_eV": 0.3}], "formation_energy_with_fermi_level_at_valence_band_top_eV": {"+1": 1.01, "0": 1.8, "-1": 3.03}, "formation_energy_with_fermi_level_in_mid_gap_eV": 1.78, "growth_for_these_energies": {"favours_the_defect": "most", "chemical_potentials_from_elements_at_0_K_eV": {"F": -3.39, "Se": -0.92}, "in_equilibrium_with": ["elemental W", "solid WS₂ from the Materials Project", "solid WF₆ from the Materials Project"]}, "unpaired_electrons": {"+1": 0, "0": 1, "-1": 0}, "capture_of_a_carrier": {"charge_before": 0, "captures": "hole", "zero_phonon_line_eV": 0.78, "relaxation_energy_eV": 0.45, "mean_phonon_energy_meV": 23, "huang_rhys_factor": 19.4, "classical_barrier_to_nonradiative_capture_eV": 0.06, "emission_peak_if_radiative_eV": null, "emission_width_at_300_K_eV": null}}, "ground_state": {"method": "r²SCAN+rVV10", "program": "our DFT code", "energy_above_hull_meV_per_atom": 3, "magnetic_order": "none"}, "notes_on_the_results": {"notes": ["Aligned by the mean electrostatic potential, HSE06's valence-band top lies 0.22 eV below r²SCAN+rVV10's, and its conduction-band bottom 0.18 eV above r²SCAN+rVV10's, whose gap is 1.13 eV with the supercell's settings. These values leave out spin–orbit coupling, which narrows the ground state's gap by 0.13 eV. Unless it is said below, a deep level stays put while those edges move, so its depth changes by that edge's shift.", "At a charge of +1, it has 3 W at 2.22 Å, where Se had 3 W at 2.53 Å, and lies 0.5 Å off the site. At a charge of 0, with one unpaired electron and 68% of the atoms' spin on one W, it has 3 W at 2.15 to 2.70 Å, where Se had 3 W at 2.53 Å, and lies 0.5 Å off the site. At a charge of −1, it has 2 W at 2.16 to 2.23 Å, where Se had 3 W at 2.53 Å (of which 1 W is now 2.94 Å away), and lies 0.5 Å off the site.", "These energies put the crystal 3 meV per atom above its competing phases of other formulas, which is within the functional's error, so it is taken as level with them, which narrows the chemical potentials' range or fixes them.", "At a charge of 0 the defect can capture a hole from the valence-band top, which frees 0.78 eV. The atoms then move, by 2.9 amu^½ Å in mass-weighted distance, and give 0.45 eV to phonons, so the emission peaks at 0.34 eV. By the forces that set off that motion, the phonons' mean energy is 23 meV, and so the Huang–Rhys factor is 19. That makes the band 0.24 eV wide at half its height in the cold, and 0.37 eV at 300 K. The two states' parabolas cross 0.06 eV up, which is the classical barrier to capture without light. Any error in HSE06's gap passes into these energies. Stiff modes rule the phonons' mean energy, so the Huang–Rhys factor is a lower bound. By these energies so much of what the capture frees goes to phonons that it would hardly give light, so its peak and width are only for information. In our tests in GaN, this method's emission peaks were 0.15 to 0.9 eV too low.", "The remaining notes are on the crystal's structure and ground state.", "The crystal's relaxation moved far from the starting structure."]}, "run_times": {"this_property": ["Our DFT code, r²SCAN single point, 2 runs (6 atoms): 7 s (72 k-points) and 13 s (320 k-points) on 4 vCPUs (AMD EPYC).", "Our DFT code, r²SCAN single point with band energies, 3 runs (6 atoms): from 6 s (180 k-points, bands at 4 k-points) to 18 s (72 k-points, bands at 165 k-points) on 4 vCPUs (AMD EPYC), summing to 33 s.", "Our DFT code, HSE06 single point with band energies (6 atoms, 144 k-points, bands at 3 k-points): 67 s on 16 vCPUs (AMD EPYC).", "Our DFT code, r²SCAN DFPT Γ-point phonons, permittivity and Born charges with their ground state (6 atoms, 140 k-points, further k-points of its own for the field's response): 30 s on 16 vCPUs (AMD EPYC).", "pydefect, finite-size charge corrections, 13 runs: 1 to 3 s each on 4 vCPUs (AMD EPYC), summing to 32 s.", "Its runs, timed or not, include those on the perfect crystal, and any on an element, but not those behind its hull of competing phases."]}}